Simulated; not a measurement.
{"what": "the Si 2p and O 1s XPS lines at a defect", "defect": "a vacancy of O", "place": "4.3 Å into the amorphous SiO₂ from interface 2, the C face, (000-1), of 4H-SiC under SiO₂", "stack": "SiO₂ on the polar faces of 4H-SiC", "series": ["XPS lines: the O vacancy in a stack of SiO₂ on the polar faces of 4H-SiC, by its depth at interface 2, the C face, (000-1), of 4H-SiC under SiO₂"], "model": "The clean cell has 282 atoms and is 11.1 × 11.1 Å in the plane. It repeats 15 Å of 4H-SiC and 11 Å of amorphous SiO₂, with no vacuum. In the plane the 4H-SiC has r²SCAN's lattice constant (a = 3.078 Å). The film is one small, fully bonded network of about 2.2 g/cm³, which stands in for the glass. Interface 1 has 11 Si–O bonds to the film, with one C adatom on three Si. Interface 2 has eight C–Si and three C–O bonds to the film. The cell is one of 48 networks that were annealed by switching bonds under a model of springs, with eight H atoms on chosen sorts of site. The learned potential PET-MAD relaxed the lowest, and r²SCAN chose among eight for a low energy, a clean gap, a small field in the channel and a usual density. The cell was aged until 47 anneals and pushes with PET-MAD proposed nothing that r²SCAN put 0.01 eV lower. r²SCAN then relaxed its atoms and its period. A real interface has many local structures, and this is only one.", "method": "XPS binding energies by ΔSCF in VASP 6.6.1, with plane waves to 420 eV and PAW potentials, in the screened hybrid HSE06, the meta-GGA r²SCAN and the GGA PBEsol, each self-consistent. A binding energy is the total energy with one core electron taken from one atom, less the ground state's, with the atoms held. The valence electrons relax about the hole. The hole is spherical and has no spin, and the other core electrons are frozen, so there are no multiplets, spin–orbit splittings, satellites or widths. The structures were relaxed beforehand in our DFT code's HSE06. The runs have the one k-point (¼, ¼, ¼). The electron leaves the cell, and the hole's periodic images are removed by this study's own solution of Komsa and Pasquarello's model, with the layers' calculated optical permittivities. That leaves a lone hole at its nearest interface, with the thick layer on each side going on for ever, and with any layer of under 8.5 Å between them as it is. No layer has free carriers. The defect has the lowest form that a search found near its site, from starts that were built by rule or proposed by learned potentials. It's named as it was built, and its bonds show what it became. Only a few of the added and near atoms have a hole. Most near ones were picked for a bond to an added atom or for the largest change of their potential in our DFT code, so they aren't typical. Each charge has the spin that a search for lower electronic states found in our DFT code, and keeps it with the hole. Of the charges that stayed at the defect, those given are up to three that HSE06 has lowest as the Fermi level crosses the gap of 4H-SiC, with the one at its top, and the neutral one of a bare O vacancy. None under −4 was tried, and those over +4 only for some impurities and added protons. The defect's own images are removed by that model too, with static permittivities, and its cell is lined up with the clean stack at the far atoms. The PAW files are C, H, O and Si_GW. VASP's warning from BRMIX comes once, as a charged cell's run starts from neutral atoms' densities, and is harmless there. Where mixing didn't settle, a run went on by direct minimisation, and any error from FEXCP is that first try's.", "known_errors": "Against measurements, this study's HSE06 values (r²SCAN's at metals) were off on average by 0.32 eV (28.4%) in 55 shifts of atoms at interfaces or defects (with the right sign in 50 of the 51 of 0.3 eV or more), 0.33 eV (12.1%) in 16 shifts between layers (with the right sign in 16 of the 16 of 0.3 eV or more) and 0.42 eV (42% of a typical shift of 1 eV) in 38 lines counted from another element's or from a metal's Fermi level. Our marks are 25% with nine right signs in ten for each of the first two groups, and 0.5 eV for the third. By those, the first misses. Without GeO₂'s values, whose miss led us to change Ge's PAW file, the first group was 0.29 eV (26.6%) off, and the first misses. 49 more measured values have no calculated one. A measured peak's assignment to a bonding is itself often inferred, and some were measured on another shell, as Ga's and Ge's 3d. Of the shifts in the first two groups, Si's 36 were 0.20 eV (10.8%) off; O's 12 were 0.50 eV (32.1%) off. As a test of the frozen core, HSE06's shifts between gas molecules were set against all-electron ΔSCF in PySCF: Si 2p was, on average over 5 shifts, 0.26 eV (12%) too large; O 1s was, on average over 15 shifts, 0.02 eV (1%) off. In r²SCAN, a cell of twice the area moved six shifts in three clean stacks by up to 0.04 eV (4% of a shift of 1 eV), and a 4 × 4 mesh of k-points by up to 0.01. A shift between two layers includes this model's interface dipole. Its error can only be judged from the band offsets, which have the functional's own error too. In our DFT code's HSE06 its barrier for holes from 4H-SiC into amorphous SiO₂, at its (0001) face, is 0.64 eV (23%) under the median of 4 laboratories' measurements, which span 1.1 eV. Over this study's defects the size checks average 0.02, 0.03 and 0.07 eV at charges 0, ±1 and ±2 (about 9, 3 and 6% of the initial-state changes), though far-reaching forms have none. At ±3 and ±4, where few have one, the correction for the defect's images averages 0.4 eV (25%). No higher charge has one, so those are the least sure. ", "conventions": "A shift is positive where the binding energy is higher, and counts from a layer's mean line in the clean stack: Si 2p from that of the 4H-SiC and O 1s from that of the amorphous SiO₂. A mean line is that of the layer's regular inner atoms, with their mean initial state and the mean screening of up to three of them. A shift's initial-state part is that of the core's Kohn–Sham level in the ground state, and its final-state part is the rest, which comes from how the hole is screened. Each binding energy is calculated as a difference from the same line in a gas, and put on an absolute scale by the measured Si 2p at 107.3 eV in SiH₄ (as given in Ozaki, arXiv:1607.05544, 2016) and O 1s at 539.9 eV in H₂O (as given in Huang, J. Chem. Theory Comput., 20, 7990, 2024). A shift uses no measured value. The valence edge of 4H-SiC is its bulk's, at the layer's middle in the clean stack, in each functional's own bands, and a crystal's includes spin–orbit coupling. Its distance from this cell's last filled level is our DFT code's, with r²SCAN's for PBEsol. A measurement from the Fermi level is higher by that level's height over the edge. An IAO charge is an atom's charge in our DFT code's intrinsic atomic orbitals, in HSE06, without the hole. Atoms keep their numbers in the clean stack. A depth counts from the plane that divides two layers, which an interface's own atoms can lie on either side of. Interface 1 is the Si face, (0001), of 4H-SiC under SiO₂. Interface 2 is the C face, (000-1), of 4H-SiC under SiO₂. Added atoms follow the last. A change is an atom's binding energy with the defect, less its own in the clean stack. Places in Å count from the defect's centre, with z across the layers. A size check is what a cell of twice the area, relaxed again, would add to a line's initial-state part, going by the potential at that atom in our DFT code's HSE06. The values don't include it.", "mean_lines_of_the_clean_stack": [{"line": "Si 2p", "layer": "4H-SiC", "inner_atoms": 60, "of_which_a_hole_counts_in_the_mean": 1, "shift_eV": "the zero", "Si 2p binding energy from the valence edge of 4H-SiC, eV": {"HSE06": 99.22, "r²SCAN": 99.57, "PBEsol": 99.78}, "standard_deviation_of_their_initial_state_shifts_in_PBEsol_eV": 0.14, "slope_of_the_layer's_initial_state_shifts_along_z_in_PBEsol_eV_per_nm": -0.16, "part of the line that is screening by the other layers, in the continuum model, eV": 0.04}, {"line": "Si 2p", "layer": "amorphous SiO₂", "inner_atoms": 13, "of_which_a_hole_counts_in_the_mean": 3, "shift_eV": {"HSE06": 2.51, "r²SCAN": 2.57, "PBEsol": 2.38}, "Si 2p binding energy from the valence edge of 4H-SiC, eV": {"HSE06": 101.73, "r²SCAN": 102.15, "PBEsol": 102.16}, "standard_deviation_of_their_initial_state_shifts_in_PBEsol_eV": 0.21, "slope_of_the_layer's_initial_state_shifts_along_z_in_PBEsol_eV_per_nm": 0.25, "part of the line that is screening by the other layers, in the continuum model, eV": -0.19}, {"line": "O 1s", "layer": "amorphous SiO₂", "inner_atoms": 29, "of_which_a_hole_counts_in_the_mean": 3, "shift_eV": "the zero", "O 1s binding energy from the valence edge of 4H-SiC, eV": {"HSE06": 530.75, "r²SCAN": 531.24, "PBEsol": 531.48}, "standard_deviation_of_their_initial_state_shifts_in_PBEsol_eV": 0.14, "slope_of_the_layer's_initial_state_shifts_along_z_in_PBEsol_eV_per_nm": 0.25, "part of the line that is screening by the other layers, in the continuum model, eV": -0.17}], "the_same_atoms_in_the_clean_stack": [{"atom": "Si216", "place": "4.7 Å into the amorphous SiO₂ from interface 2", "bonds_angstrom": {"O223": 1.605, "O270": 1.621, "O269": 1.628, "O260": 1.635}, "iao_charge": 1.82, "Si 2p shift, eV": {"HSE06": 2.5, "r²SCAN": 2.56, "PBEsol": 2.38}, "parts_of_PBEsol's_shift_eV": {"initial_state": 0.83, "final_state": 1.55}}, {"atom": "Si192", "place": "4.7 Å into the amorphous SiO₂ from interface 2", "bonds_angstrom": {"O227": 1.608, "O265": 1.621, "O223": 1.625, "O240": 1.631}, "iao_charge": 1.85, "Si 2p shift, eV": {"HSE06": 2.79, "r²SCAN": 2.85, "PBEsol": 2.65}, "parts_of_PBEsol's_shift_eV": {"initial_state": 1.1, "final_state": 1.55}}, {"atom": "O246", "place": "1.7 Å into the amorphous SiO₂ from interface 2", "bonds_angstrom": {"Si198": 1.624, "Si201": 1.625}, "bond_angles_degrees": [125], "iao_charge": -0.89, "O 1s shift, eV": {"HSE06": -0.46, "r²SCAN": -0.45, "PBEsol": -0.45}, "parts_of_PBEsol's_shift_eV": {"initial_state": 0.17, "final_state": -0.62}}], "with_the_defect": [{"charge": "0", "net_spin_moment_mu_B": 0, "Fermi levels at which our DFT code's HSE06 has it lowest of the charges that stayed at the defect, in eV over the valence edge of 4H-SiC where that layer comes nearest, in a gap of 3.13 eV": [0.0, 3.13], "place": "4.3 Å into the amorphous SiO₂ from interface 2", "new_bonds_angstrom": {"Si192–Si216": 2.49}, "atoms_with_a_hole": [{"atom": "Si216", "which": "1.3 Å from the defect's centre", "place": "4.6 Å into the amorphous SiO₂ from interface 2", "bonds_angstrom": {"O270": 1.638, "O269": 1.652, "O260": 1.662, "Si192": 2.493}, "iao_charge": 1.35, "Si 2p shift, eV": {"HSE06": 1.78, "r²SCAN": 1.79, "PBEsol": 1.71}, "parts_of_PBEsol's_shift_eV": {"initial_state": 0.72, "final_state": 0.99}, "change_eV": {"HSE06": -0.72, "r²SCAN": -0.77, "PBEsol": -0.67}, "parts_of_PBEsol's_change_eV": {"initial_state": -0.11, "final_state": -0.56}, "size_check_eV": 0.03}, {"atom": "Si192", "which": "1.3 Å from the defect's centre", "place": "4.6 Å into the amorphous SiO₂ from interface 2", "bonds_angstrom": {"O227": 1.621, "O265": 1.641, "O240": 1.668, "Si216": 2.493}, "iao_charge": 1.43, "Si 2p shift, eV": {"HSE06": 2.17, "r²SCAN": 2.18, "PBEsol": 2.07}, "parts_of_PBEsol's_shift_eV": {"initial_state": 1.06, "final_state": 1.01}, "change_eV": {"HSE06": -0.61, "r²SCAN": -0.67, "PBEsol": -0.58}, "parts_of_PBEsol's_change_eV": {"initial_state": -0.04, "final_state": -0.54}, "size_check_eV": 0.01}, {"atom": "O246", "which": "2.6 Å from the defect's centre", "place": "1.7 Å into the amorphous SiO₂ from interface 2", "bonds_angstrom": {"Si198": 1.637, "Si201": 1.638}, "bond_angles_degrees": [123], "iao_charge": -0.89, "O 1s shift, eV": {"HSE06": -0.3, "r²SCAN": -0.31, "PBEsol": -0.32}, "parts_of_PBEsol's_shift_eV": {"initial_state": 0.41, "final_state": -0.73}, "change_eV": {"HSE06": 0.15, "r²SCAN": 0.14, "PBEsol": 0.13}, "parts_of_PBEsol's_change_eV": {"initial_state": 0.23, "final_state": -0.1}, "size_check_eV": 0.0}], "near_atoms_angstrom": {"Si192": [-0.62, -1.05, -0.34], "Si216": [0.91, 0.91, -0.37], "O227": [-1.17, -0.79, -1.85], "O270": [0.06, 2.19, -0.94], "O265": [0.33, -2.38, -0.31], "O240": [-2.01, -1.31, 0.54], "O269": [1.99, 0.48, -1.55], "O246": [0.16, -0.44, 2.53], "O260": [1.89, 1.61, 0.79], "O242": [-0.73, 1.99, 2.38], "Si200": [-0.9, -0.19, -3.33], "Si201": [-0.76, 0.65, 3.33], "Si203": [-0.91, 2.63, -2.15], "O244": [-0.86, 1.44, -3.26], "Si198": [0.52, -1.92, 3.15], "O190": [0.49, -0.78, -3.84], "O251": [1.99, -2.23, 2.6]}, "PBEsol's initial-state changes of the near atoms' lines, with no hole, eV": {"Si192 2p": -0.04, "Si216 2p": -0.11, "O227 1s": 0.03, "O270 1s": -0.04, "O265 1s": 0.05, "O240 1s": 0.0, "O269 1s": -0.05, "O246 1s": 0.23, "O260 1s": -0.09, "O242 1s": 0.07, "Si200 2p": -0.03, "Si201 2p": 0.09, "Si203 2p": -0.03, "O244 1s": -0.11, "Si198 2p": 0.08, "O190 1s": -0.08, "O251 1s": 0.01}}], "agreement_of_the_functionals_on_the_changes": {"margin": 0.1, "all methods": {"on_each_atom's_sign": {"agree": 3, "disagree": 0}, "on_each_pair's_order": {"agree": 2, "disagree": 0, "too_close_to_tell": 1}}, "r²SCAN against HSE06": {"on_each_atom's_sign": {"agree": 3, "disagree": 0}, "on_each_pair's_order": {"agree": 2, "disagree": 0, "too_close_to_tell": 1}, "mean_difference": -0.04, "mean_absolute_difference_as_percent_of_the_mean_size": 8.1, "mean_absolute_difference_in_changes_between_atoms_as_percent_of_their_mean_size": 5.7}, "PBEsol against HSE06": {"on_each_atom's_sign": {"agree": 3, "disagree": 0}, "on_each_pair's_order": {"agree": 2, "disagree": 0, "too_close_to_tell": 1}, "mean_difference": 0.02, "mean_absolute_difference_as_percent_of_the_mean_size": 6.8, "mean_absolute_difference_in_changes_between_atoms_as_percent_of_their_mean_size": 8.0}}, "median minutes for one hole on 32 CPUs, with each functional starting from the last one's orbitals": {"PBEsol": 2.9, "r²SCAN": 3.8, "HSE06": 18.4}, "run_times": ["single points of the ground state in VASP, in PBEsol, then r²SCAN, then HSE06, 2 runs (281 to 282 atoms): 1,246 to 1,843 s each on 32 vCPUs (AMD EPYC, Intel Xeon).", "single points with a core hole in VASP, in PBEsol, then r²SCAN, then HSE06, 11 runs (281 to 282 atoms): 1,080 to 1,903 s each on 32 vCPUs (AMD EPYC, Intel Xeon)."]}